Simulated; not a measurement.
{"material": "amorphous B₀.₇Ba₀.₃O₁.₃₅ on GaN", "family": "amorphous insulators on GaN and silicon carbide", "design": {"channel": "GaN", "host": "B", "guest": "Ba", "share": 0.3, "nitrogen": 0}, "what": "one periodic stack of amorphous B₀.₇Ba₀.₃O₁.₃₅ and GaN(0001), with two interfaces", "formula": "Ba16Ga120B36H18N120O79", "method": "Quenched from the melt with the learned potential PET-MAD, and partly relaxed in r²SCAN with the channel's inner planes held. The barriers use this stack's line-up, HSE06 edges for the channel, and dielectric-dependent PBE0 edges for the vibrating glass. The channel is two mirrored halves, whose backs are capped with hydrogen and face each other across a gap.", "check_against_measurements": {"summary": "Barriers for holes were compared with 18 photoemission values from three groups, mostly of simple oxides on GaN. A change of insulator within one group's values was 0.63 eV off, against 1.03 eV for predicting no change, but among the metal oxides alone it was hardly better than predicting no change. Barriers for electrons failed the same check (1.6 eV off, no better than no change), and oxynitrides, the interface's own dipole and the other properties are unchecked.", "properties": {"barrier for holes": {"bar": "missed, with an error in a change of 0.63 eV, where 0.5 was allowed and predicting no change gives 1.03", "least_change_taken_as_resolved": "0.65 eV"}}, "failed": {"barrier for electrons": "an error in a change of 1.63 eV, against a bar of 0.50 and 1.60 for predicting no change"}}, "known_limit": "Against 12 measured cases on GaN and SiC, ten of this method's conduction edges were within about 0.8 eV, as often high as low. MgO's was about 3 eV too low, and that of an oxide of Al and Ti 1.5 eV too high. So a change in the barrier for electrons between insulators was no better than predicting none.", "caveats": ["By our own rule, a cell is partly crystallised if its cations' strongest Bragg peak is over half a perfect crystal's. Glassy ones have 0.15 to 0.4 of it, and some lie between.", "The hybrid's gaps of these glasses can miss those of real films by about 2 eV either way. Silica's is 9.9 eV against a measured 8.9 (Afanas'ev and Stesmans, 2000), and MgO's barriers on GaN are 2.3 eV for holes and 0.1 for electrons, against a measured 1.2 and 2.8 (Supardan and colleagues, 2019)."], "quench_ps": 13.8, "partly_crystallised": false, "strongest_bragg_peak_of_the_cations": 0.121, "barriers_ev": {"electrons": 2.946, "holes": 1.566}, "r2scan_gap_at_one_k_point_ev": 2.033, "largest_force_left_ev_angstrom": 0.256, "structure_from_learned_potential": {"lattice_angstrom": [[9.567, 5.524, 0.0], [-9.567, 5.524, 0.0], [0.0, 0.0, 52.5]], "sites_fractional": [["Ga", 0.9958, 0.4972, 0.5306], ["Ga", 0.1665, 0.8377, 0.534], ["Ga", 0.999, 0.0037, 0.5329], ["Ga", 0.1646, 0.3271, 0.5349], ["Ga", 0.3289, 0.6632, 0.5341], ["Ga", 0.3336, 0.1677, 0.5341], ["Ga", 0.498, 0.4978, 0.5347], ["Ga", 0.6621, 0.8293, 0.5377], ["Ga", 0.4931, 0.9978, 0.5332], ["Ga", 0.6613, 0.332, 0.5336], ["Ga", 0.8362, 0.663, 0.5347], ["Ga", 0.8321, 0.1706, 0.535], ["N", 0.1632, 0.6672, 0.5222], ["N", 0.3304, 0.0013, 0.521], ["N", 0.1681, 0.166, 0.5211], ["N", 0.3303, 0.4969, 0.5228], ["N", 0.4979, 0.8306, 0.523], ["N", 0.4982, 0.3338, 0.5205], ["N", 0.6685, 0.6664, 0.524], ["N", 0.8258, 0.9994, 0.5236], ["N", 0.6629, 0.1646, 0.5227], ["N", 0.8283, 0.4963, 0.521], ["N", 0.9978, 0.8338, 0.5225], ["N", 0.0002, 0.3318, 0.5218], ["Ga", 0.1671, 0.6676, 0.4847], ["Ga", 0.333, 0.0009, 0.4845], ["Ga", 0.1678, 0.167, 0.4846], ["Ga", 0.333, 0.4989, 0.4854], ["Ga", 0.5005, 0.8329, 0.4855], ["Ga", 0.4995, 0.3334, 0.4844], ["Ga", 0.6668, 0.6668, 0.4859], ["Ga", 0.8313, 0.9994, 0.4857], ["Ga", 0.6663, 0.1666, 0.4852], ["Ga", 0.8316, 0.4995, 0.4842], ["Ga", 0.9999, 0.8334, 0.4851], ["Ga", 0.0004, 0.3322, 0.4846], ["N", 0.0, 0.5, 0.4728], ["N", 0.1667, 0.8333, 0.4728], ["N", 0.0, 0.0, 0.4728], ["N", 0.1667, 0.3333, 0.4728], ["N", 0.3333, 0.6667, 0.4728], ["N", 0.3333, 0.1667, 0.4728], ["N", 0.5, 0.5, 0.4728], ["N", 0.6667, 0.8333, 0.4728], ["N", 0.5, 0.0, 0.4728], ["N", 0.6667, 0.3333, 0.4728], ["N", 0.8333, 0.6667, 0.4728], ["N", 0.8333, 0.1667, 0.4728], ["Ga", 0.0, 0.5, 0.4355], ["Ga", 0.1667, 0.8333, 0.4355], ["Ga", 0.0, 0.0, 0.4355], ["Ga", 0.1667, 0.3333, 0.4355], ["Ga", 0.3333, 0.6667, 0.4355], ["Ga", 0.3333, 0.1667, 0.4355], ["Ga", 0.5, 0.5, 0.4355], ["Ga", 0.6667, 0.8333, 0.4355], ["Ga", 0.5, 0.0, 0.4355], ["Ga", 0.6667, 0.3333, 0.4355], ["Ga", 0.8333, 0.6667, 0.4355], ["Ga", 0.8333, 0.1667, 0.4355], ["N", 0.1667, 0.6667, 0.4233], ["N", 0.3333, 1.0, 0.4233], ["N", 0.1667, 0.1667, 0.4233], ["N", 0.3333, 0.5, 0.4233], ["N", 0.5, 0.8333, 0.4233], ["N", 0.5, 0.3333, 0.4233], ["N", 0.6667, 0.6667, 0.4233], ["N", 0.8333, 1.0, 0.4233], ["N", 0.6667, 0.1667, 0.4233], ["N", 0.8333, 0.5, 0.4233], ["N", 0.0, 0.8333, 0.4233], ["N", 1.0, 0.3333, 0.4233], ["Ga", 0.1667, 0.6667, 0.386], ["Ga", 0.3333, 1.0, 0.386], ["Ga", 0.1667, 0.1667, 0.386], ["Ga", 0.3333, 0.5, 0.386], ["Ga", 0.5, 0.8333, 0.386], ["Ga", 0.5, 0.3333, 0.386], ["Ga", 0.6667, 0.6667, 0.386], ["Ga", 0.8333, 1.0, 0.386], ["Ga", 0.6667, 0.1667, 0.386], ["Ga", 0.8333, 0.5, 0.386], ["Ga", 0.0, 0.8333, 0.386], ["Ga", 1.0, 0.3333, 0.386], ["N", 0.0, 0.5, 0.3738], ["N", 0.1667, 0.8333, 0.3738], ["N", 0.0, 0.0, 0.3738], ["N", 0.1667, 0.3333, 0.3738], ["N", 0.3333, 0.6667, 0.3738], ["N", 0.3333, 0.1667, 0.3738], ["N", 0.5, 0.5, 0.3738], ["N", 0.6667, 0.8333, 0.3738], ["N", 0.5, 0.0, 0.3738], ["N", 0.6667, 0.3333, 0.3738], ["N", 0.8333, 0.6667, 0.3738], ["N", 0.8333, 0.1667, 0.3738], ["Ga", 0.0, 0.5, 0.3365], ["Ga", 0.1667, 0.8333, 0.3365], ["Ga", 0.0, 0.0, 0.3365], ["Ga", 0.1667, 0.3333, 0.3365], ["Ga", 0.3333, 0.6667, 0.3365], ["Ga", 0.3333, 0.1667, 0.3365], ["Ga", 0.5, 0.5, 0.3365], ["Ga", 0.6667, 0.8333, 0.3365], ["Ga", 0.5, 0.0, 0.3365], ["Ga", 0.6667, 0.3333, 0.3365], ["Ga", 0.8333, 0.6667, 0.3365], ["Ga", 0.8333, 0.1667, 0.3365], ["N", 0.1667, 0.6667, 0.3244], ["N", 0.3333, 1.0, 0.3244], ["N", 0.1667, 0.1667, 0.3244], ["N", 0.3333, 0.5, 0.3244], ["N", 0.5, 0.8333, 0.3244], ["N", 0.5, 0.3333, 0.3244], ["N", 0.6667, 0.6667, 0.3244], ["N", 0.8333, 1.0, 0.3244], ["N", 0.6667, 0.1667, 0.3244], ["N", 0.8333, 0.5, 0.3244], ["N", 0.0, 0.8333, 0.3244], ["N", 1.0, 0.3333, 0.3244], ["H", 0.3333, 1.0, 0.3049], ["H", 0.1667, 0.1667, 0.3049], ["H", 0.3333, 0.5, 0.3049], ["H", 0.5, 0.8333, 0.3049], ["H", 0.6667, 0.6667, 0.3049], ["H", 0.6667, 0.1667, 0.3049], ["H", 0.8333, 0.5, 0.3049], ["H", 0.0, 0.8333, 0.3049], ["H", 1.0, 0.3333, 0.3049], ["Ga", 0.9936, 0.4933, 0.9994], ["Ga", 0.1669, 0.8324, 0.0002], ["Ga", 0.9933, 0.0009, 0.0007], ["Ga", 0.1704, 0.3348, 0.9999], ["Ga", 0.3294, 0.6597, 0.9993], ["Ga", 0.3325, 0.1617, 0.9996], ["Ga", 0.5028, 0.5004, 0.0005], ["Ga", 0.6616, 0.8249, 0.0013], ["Ga", 0.4981, 0.9973, 0.0], ["Ga", 0.6694, 0.3332, 0.9987], ["Ga", 0.8336, 0.666, 0.0022], ["Ga", 0.8292, 0.1591, 0.0004], ["N", 0.162, 0.6618, 0.011], ["N", 0.3323, 0.9974, 0.0134], ["N", 0.1667, 0.1654, 0.0113], ["N", 0.3361, 0.4993, 0.013], ["N", 0.4945, 0.8288, 0.0116], ["N", 0.4999, 0.3299, 0.0108], ["N", 0.6682, 0.6635, 0.0138], ["N", 0.8257, 0.9927, 0.0136], ["N", 0.6646, 0.1649, 0.0116], ["N", 0.8321, 0.4989, 0.0127], ["N", 0.0011, 0.8358, 0.0116], ["N", 0.9989, 0.3288, 0.0115], ["Ga", 0.1662, 0.6659, 0.0489], ["Ga", 0.3335, 0.9999, 0.0498], ["Ga", 0.1672, 0.1668, 0.0491], ["Ga", 0.334, 0.5003, 0.0496], ["Ga", 0.4989, 0.8328, 0.0492], ["Ga", 0.5003, 0.3328, 0.0488], ["Ga", 0.6667, 0.6663, 0.0502], ["Ga", 0.8322, 0.999, 0.05], ["Ga", 0.6662, 0.1665, 0.0491], ["Ga", 0.8331, 0.4993, 0.0496], ["Ga", 0.0008, 0.8342, 0.0494], ["Ga", 0.0001, 0.3328, 0.049], ["N", 0.0, 0.5, 0.0617], ["N", 0.1667, 0.8333, 0.0617], ["N", 0.0, 0.0, 0.0617], ["N", 0.1667, 0.3333, 0.0617], ["N", 0.3333, 0.6667, 0.0617], ["N", 0.3333, 0.1667, 0.0617], ["N", 0.5, 0.5, 0.0617], ["N", 0.6667, 0.8333, 0.0617], ["N", 0.5, 0.0, 0.0617], ["N", 0.6667, 0.3333, 0.0617], ["N", 0.8333, 0.6667, 0.0617], ["N", 0.8333, 0.1667, 0.0617], ["Ga", 0.0, 0.5, 0.0989], ["Ga", 0.1667, 0.8333, 0.0989], ["Ga", 0.0, 0.0, 0.0989], ["Ga", 0.1667, 0.3333, 0.0989], ["Ga", 0.3333, 0.6667, 0.0989], ["Ga", 0.3333, 0.1667, 0.0989], ["Ga", 0.5, 0.5, 0.0989], ["Ga", 0.6667, 0.8333, 0.0989], ["Ga", 0.5, 0.0, 0.0989], ["Ga", 0.6667, 0.3333, 0.0989], ["Ga", 0.8333, 0.6667, 0.0989], ["Ga", 0.8333, 0.1667, 0.0989], ["N", 0.1667, 0.6667, 0.1111], ["N", 0.3333, 1.0, 0.1111], ["N", 0.1667, 0.1667, 0.1111], ["N", 0.3333, 0.5, 0.1111], ["N", 0.5, 0.8333, 0.1111], ["N", 0.5, 0.3333, 0.1111], ["N", 0.6667, 0.6667, 0.1111], ["N", 0.8333, 1.0, 0.1111], ["N", 0.6667, 0.1667, 0.1111], ["N", 0.8333, 0.5, 0.1111], ["N", 0.0, 0.8333, 0.1111], ["N", 1.0, 0.3333, 0.1111], ["Ga", 0.1667, 0.6667, 0.1484], ["Ga", 0.3333, 1.0, 0.1484], ["Ga", 0.1667, 0.1667, 0.1484], ["Ga", 0.3333, 0.5, 0.1484], ["Ga", 0.5, 0.8333, 0.1484], ["Ga", 0.5, 0.3333, 0.1484], ["Ga", 0.6667, 0.6667, 0.1484], ["Ga", 0.8333, 1.0, 0.1484], ["Ga", 0.6667, 0.1667, 0.1484], ["Ga", 0.8333, 0.5, 0.1484], ["Ga", 0.0, 0.8333, 0.1484], ["Ga", 1.0, 0.3333, 0.1484], ["N", 0.0, 0.5, 0.1606], ["N", 0.1667, 0.8333, 0.1606], ["N", 0.0, 0.0, 0.1606], ["N", 0.1667, 0.3333, 0.1606], ["N", 0.3333, 0.6667, 0.1606], ["N", 0.3333, 0.1667, 0.1606], ["N", 0.5, 0.5, 0.1606], ["N", 0.6667, 0.8333, 0.1606], ["N", 0.5, 0.0, 0.1606], ["N", 0.6667, 0.3333, 0.1606], ["N", 0.8333, 0.6667, 0.1606], ["N", 0.8333, 0.1667, 0.1606], ["Ga", 0.0, 0.5, 0.1979], ["Ga", 0.1667, 0.8333, 0.1979], ["Ga", 0.0, 0.0, 0.1979], ["Ga", 0.1667, 0.3333, 0.1979], ["Ga", 0.3333, 0.6667, 0.1979], ["Ga", 0.3333, 0.1667, 0.1979], ["Ga", 0.5, 0.5, 0.1979], ["Ga", 0.6667, 0.8333, 0.1979], ["Ga", 0.5, 0.0, 0.1979], ["Ga", 0.6667, 0.3333, 0.1979], ["Ga", 0.8333, 0.6667, 0.1979], ["Ga", 0.8333, 0.1667, 0.1979], ["N", 0.1667, 0.6667, 0.2101], ["N", 0.3333, 1.0, 0.2101], ["N", 0.1667, 0.1667, 0.2101], ["N", 0.3333, 0.5, 0.2101], ["N", 0.5, 0.8333, 0.2101], ["N", 0.5, 0.3333, 0.2101], ["N", 0.6667, 0.6667, 0.2101], ["N", 0.8333, 1.0, 0.2101], ["N", 0.6667, 0.1667, 0.2101], ["N", 0.8333, 0.5, 0.2101], ["N", 0.0, 0.8333, 0.2101], ["N", 1.0, 0.3333, 0.2101], ["H", 0.3333, 1.0, 0.2295], ["H", 0.1667, 0.1667, 0.2295], ["H", 0.3333, 0.5, 0.2295], ["H", 0.5, 0.8333, 0.2295], ["H", 0.6667, 0.6667, 0.2295], ["H", 0.6667, 0.1667, 0.2295], ["H", 0.8333, 0.5, 0.2295], ["H", 0.0, 0.8333, 0.2295], ["H", 1.0, 0.3333, 0.2295], ["O", 0.6527, 0.8094, 0.5724], ["Ba", 0.5896, 0.4226, 0.9221], ["Ba", 0.1946, 0.907, 0.7193], ["B", 0.6814, 0.9589, 0.6517], ["Ba", 0.2626, 0.2315, 0.8587], ["O", 0.1409, 0.5444, 0.628], ["O", 0.0243, 0.2246, 0.7016], ["O", 0.4568, 0.1141, 0.6521], ["B", 0.6326, 0.8537, 0.8575], ["O", 0.2047, 0.434, 0.8463], ["O", 0.1123, 0.3051, 0.907], ["O", 0.5671, 0.7314, 0.7759], ["B", 0.0851, 0.8649, 0.8285], ["O", 0.9636, 0.0196, 0.9665], ["B", 0.0295, 0.5075, 0.6146], ["O", 0.0141, 0.6094, 0.7142], ["O", 0.8249, 0.0291, 0.6583], ["Ba", 0.2931, 0.3924, 0.6125], ["Ba", 0.967, 0.6368, 0.7712], ["O", 0.1326, 0.5002, 0.7822], ["O", 0.3365, 0.7874, 0.849], ["O", 0.4548, 0.1641, 0.8333], ["O", 0.9794, 0.7728, 0.926], ["O", 0.6316, 0.7797, 0.9674], ["O", 0.8369, 0.9945, 0.7045], ["B", 0.4848, 0.2547, 0.65], ["O", 0.6083, 0.9622, 0.6327], ["B", 0.3264, 0.8842, 0.5777], ["O", 0.2075, 0.3618, 0.9654], ["O", 0.9028, 0.772, 0.738], ["O", 0.4553, 0.9787, 0.5679], ["B", 0.4986, 0.3338, 0.5699], ["O", 0.7039, 0.3489, 0.964], ["O", 0.3352, 0.1176, 0.9646], ["O", 0.2098, 0.4662, 0.6922], ["O", 0.0963, 0.145, 0.6057], ["O", 0.4601, 0.9575, 0.7622], ["O", 0.6271, 0.3375, 0.5686], ["B", 0.0435, 0.3748, 0.7763], ["B", 0.8315, 0.4007, 0.9517], ["O", 0.8348, 0.2201, 0.5695], ["B", 0.3334, 0.8034, 0.8725], ["O", 0.9832, 0.5997, 0.6049], ["O", 0.7487, 0.6717, 0.7896], ["B", 0.9374, 0.9151, 0.8755], ["O", 0.3768, 0.2062, 0.5686], ["Ba", 0.1096, 0.6063, 0.923], ["O", 0.015, 0.0428, 0.8811], ["B", 0.4685, 0.1467, 0.6797], ["O", 0.2028, 0.3096, 0.6668], ["B", 0.6088, 0.7445, 0.5959], ["Ba", 0.1247, 0.0679, 0.9287], ["O", 0.4932, 0.456, 0.5693], ["B", 0.3723, 0.7153, 0.5897], ["O", 0.807, 0.1167, 0.9664], ["B", 0.988, 0.0832, 0.7043], ["O", 0.534, 0.526, 0.966], ["O", 0.5013, 0.2903, 0.676], ["Ba", 0.3542, 0.7703, 0.6518], ["B", 0.3312, 0.9892, 0.964], ["O", 0.8405, 0.6748, 0.9661], ["O", 0.8518, 0.0301, 0.9288], ["B", 0.914, 0.486, 0.7158], ["O", 0.629, 0.8825, 0.6758], ["B", 0.5651, 0.2832, 0.8448], ["Ba", 0.8692, 0.2116, 0.8961], ["B", 0.6609, 0.7044, 0.7816], ["O", 0.1604, 0.8235, 0.6691], ["B", 0.9105, 0.3451, 0.5806], ["O", 0.329, 0.8152, 0.8965], ["O", 0.3893, 0.551, 0.6577], ["B", 0.2469, 0.3697, 0.9138], ["B", 0.0371, 0.7796, 0.6619], ["O", 0.0521, 0.4888, 0.8742], ["B", 0.0812, 0.1547, 0.5807], ["O", 0.074, 0.0369, 0.7066], ["O", 0.0107, 0.0302, 0.567], ["O", 0.1335, 0.2863, 0.569], ["O", 0.4525, 0.982, 0.965], ["Ba", 0.3611, 0.7117, 0.8023], ["B", 0.1307, 0.4656, 0.86], ["O", 0.7237, 0.6635, 0.7032], ["O", 0.6956, 0.3402, 0.8329], ["B", 0.347, 0.9361, 0.7749], ["O", 0.3639, 0.9914, 0.801], ["O", 0.2013, 0.8679, 0.9648], ["B", 0.132, 0.3205, 0.6884], ["O", 0.1394, 0.9857, 0.8376], ["O", 0.9599, 0.4715, 0.9646], ["O", 0.5048, 0.3309, 0.6295], ["O", 0.6203, 0.6654, 0.9289], ["O", 0.4654, 0.6935, 0.6034], ["O", 0.4485, 0.0679, 0.6991], ["B", 0.9402, 0.5834, 0.5802], ["B", 0.284, 0.4569, 0.671], ["Ba", 0.7006, 0.1385, 0.7473], ["O", 0.7996, 0.4031, 0.7917], ["O", 0.3095, 0.641, 0.5686], ["O", 0.2129, 0.8499, 0.7682], ["O", 0.5998, 0.1788, 0.7984], ["B", 0.2731, 0.4901, 0.954], ["O", 0.9512, 0.4738, 0.5667], ["B", 0.814, 0.721, 0.7204], ["O", 0.3033, 0.6167, 0.9645], ["Ba", 0.5658, 0.8699, 0.9271], ["Ba", 0.6413, 0.5862, 0.6579], ["O", 0.9537, 0.2528, 0.7702], ["Ba", 0.7493, 0.6073, 0.8368], ["B", 0.7713, 0.9682, 0.6822], ["O", 0.8603, 0.7881, 0.871], ["O", 0.5435, 0.3484, 0.864], ["O", 0.3304, 0.315, 0.9084], ["O", 0.1997, 0.8535, 0.5688], ["B", 0.7061, 0.3113, 0.8067], ["O", 0.9384, 0.3658, 0.6059], ["O", 0.9187, 0.743, 0.6528], ["B", 0.9105, 0.7302, 0.9461], ["O", 0.6598, 0.9408, 0.8754], ["O", 0.6069, 0.7671, 0.8398], ["B", 0.4724, 0.1081, 0.8106], ["O", 0.6889, 0.7287, 0.613], ["Ba", 0.9525, 0.8686, 0.6067], ["B", 0.5984, 0.6565, 0.9542], ["O", 0.0176, 0.7401, 0.8207], ["Ba", 0.6015, 0.1512, 0.6061], ["O", 0.8356, 0.3964, 0.9258], ["O", 0.8122, 0.3662, 0.7204], ["O", 0.8934, 0.6594, 0.5685], ["O", 0.3384, 0.8136, 0.5991], ["B", 0.8712, 0.0542, 0.9541], ["O", 0.2989, 0.4975, 0.9279]]}, "structure_after_r2scan": {"lattice_angstrom": [[9.567, 5.524, 0.0], [-9.567, 5.524, 0.0], [0.0, 0.0, 52.5]], "sites_fractional": [["Ga", 0.9995, 0.4992, 0.5304], ["Ga", 0.1706, 0.8395, 0.5344], ["Ga", 0.0026, 0.0058, 0.5337], ["Ga", 0.1683, 0.3294, 0.5348], ["Ga", 0.3334, 0.6658, 0.5343], ["Ga", 0.3367, 0.1692, 0.534], ["Ga", 0.5013, 0.4996, 0.5349], ["Ga", 0.6666, 0.8308, 0.5379], ["Ga", 0.4975, 0.0001, 0.5328], ["Ga", 0.6648, 0.3341, 0.5335], ["Ga", 0.8406, 0.6651, 0.5356], ["Ga", 0.8361, 0.1729, 0.5351], ["N", 0.1672, 0.6691, 0.5223], ["N", 0.3336, 0.0031, 0.521], ["N", 0.1709, 0.1676, 0.5212], ["N", 0.334, 0.4993, 0.5229], ["N", 0.5022, 0.8324, 0.5229], ["N", 0.5011, 0.3356, 0.5205], ["N", 0.6723, 0.6676, 0.5242], ["N", 0.8298, 0.0013, 0.5239], ["N", 0.6673, 0.1673, 0.5227], ["N", 0.8318, 0.4986, 0.5212], ["N", 0.0015, 0.8359, 0.5229], ["N", 0.0035, 0.3337, 0.5216], ["Ga", 0.1678, 0.668, 0.4848], ["Ga", 0.3331, 0.001, 0.4845], ["Ga", 0.1679, 0.1671, 0.4847], ["Ga", 0.3334, 0.4992, 0.4854], ["Ga", 0.5011, 0.833, 0.4855], ["Ga", 0.4997, 0.3336, 0.4845], ["Ga", 0.6676, 0.6669, 0.4861], ["Ga", 0.8318, 0.9997, 0.4859], ["Ga", 0.6669, 0.1671, 0.4851], ["Ga", 0.8319, 0.5, 0.4844], ["Ga", 0.0002, 0.8337, 0.4854], ["Ga", 0.0007, 0.3323, 0.4846], ["N", 0.0, 0.5, 0.4728], ["N", 0.1667, 0.8333, 0.4728], ["N", 0.0, 0.0, 0.4728], ["N", 0.1667, 0.3333, 0.4728], ["N", 0.3333, 0.6667, 0.4728], ["N", 0.3333, 0.1667, 0.4728], ["N", 0.5, 0.5, 0.4728], ["N", 0.6667, 0.8333, 0.4728], ["N", 0.5, 0.0, 0.4728], ["N", 0.6667, 0.3333, 0.4728], ["N", 0.8333, 0.6667, 0.4728], ["N", 0.8333, 0.1667, 0.4728], ["Ga", 0.0, 0.5, 0.4355], ["Ga", 0.1667, 0.8333, 0.4355], ["Ga", 0.0, 0.0, 0.4355], ["Ga", 0.1667, 0.3333, 0.4355], ["Ga", 0.3333, 0.6667, 0.4355], ["Ga", 0.3333, 0.1667, 0.4355], ["Ga", 0.5, 0.5, 0.4355], ["Ga", 0.6667, 0.8333, 0.4355], ["Ga", 0.5, 0.0, 0.4355], ["Ga", 0.6667, 0.3333, 0.4355], ["Ga", 0.8333, 0.6667, 0.4355], ["Ga", 0.8333, 0.1667, 0.4355], ["N", 0.1667, 0.6667, 0.4233], ["N", 0.3333, 1.0, 0.4233], ["N", 0.1667, 0.1667, 0.4233], ["N", 0.3333, 0.5, 0.4233], ["N", 0.5, 0.8333, 0.4233], ["N", 0.5, 0.3333, 0.4233], ["N", 0.6667, 0.6667, 0.4233], ["N", 0.8333, 1.0, 0.4233], ["N", 0.6667, 0.1667, 0.4233], ["N", 0.8333, 0.5, 0.4233], ["N", 0.0, 0.8333, 0.4233], ["N", 1.0, 0.3333, 0.4233], ["Ga", 0.1667, 0.6667, 0.386], ["Ga", 0.3333, 1.0, 0.386], ["Ga", 0.1667, 0.1667, 0.386], ["Ga", 0.3333, 0.5, 0.386], ["Ga", 0.5, 0.8333, 0.386], ["Ga", 0.5, 0.3333, 0.386], ["Ga", 0.6667, 0.6667, 0.386], ["Ga", 0.8333, 1.0, 0.386], ["Ga", 0.6667, 0.1667, 0.386], ["Ga", 0.8333, 0.5, 0.386], ["Ga", 0.0, 0.8333, 0.386], ["Ga", 1.0, 0.3333, 0.386], ["N", 0.0, 0.5, 0.3738], ["N", 0.1667, 0.8333, 0.3738], ["N", 0.0, 0.0, 0.3738], ["N", 0.1667, 0.3333, 0.3738], ["N", 0.3333, 0.6667, 0.3738], ["N", 0.3333, 0.1667, 0.3738], ["N", 0.5, 0.5, 0.3738], ["N", 0.6667, 0.8333, 0.3738], ["N", 0.5, 0.0, 0.3738], ["N", 0.6667, 0.3333, 0.3738], ["N", 0.8333, 0.6667, 0.3738], ["N", 0.8333, 0.1667, 0.3738], ["Ga", 0.0, 0.5, 0.3365], ["Ga", 0.1667, 0.8333, 0.3365], ["Ga", 0.0, 0.0, 0.3365], ["Ga", 0.1667, 0.3333, 0.3365], ["Ga", 0.3333, 0.6667, 0.3365], ["Ga", 0.3333, 0.1667, 0.3365], ["Ga", 0.5, 0.5, 0.3365], ["Ga", 0.6667, 0.8333, 0.3365], ["Ga", 0.5, 0.0, 0.3365], ["Ga", 0.6667, 0.3333, 0.3365], ["Ga", 0.8333, 0.6667, 0.3365], ["Ga", 0.8333, 0.1667, 0.3365], ["N", 0.1667, 0.6667, 0.3244], ["N", 0.3333, 1.0, 0.3244], ["N", 0.1667, 0.1667, 0.3244], ["N", 0.3333, 0.5, 0.3244], ["N", 0.5, 0.8333, 0.3244], ["N", 0.5, 0.3333, 0.3244], ["N", 0.6667, 0.6667, 0.3244], ["N", 0.8333, 1.0, 0.3244], ["N", 0.6667, 0.1667, 0.3244], ["N", 0.8333, 0.5, 0.3244], ["N", 0.0, 0.8333, 0.3244], ["N", 1.0, 0.3333, 0.3244], ["H", 0.3333, 1.0, 0.3049], ["H", 0.1667, 0.1667, 0.3049], ["H", 0.3333, 0.5, 0.3049], ["H", 0.5, 0.8333, 0.3049], ["H", 0.6667, 0.6667, 0.3049], ["H", 0.6667, 0.1667, 0.3049], ["H", 0.8333, 0.5, 0.3049], ["H", 0.0, 0.8333, 0.3049], ["H", 1.0, 0.3333, 0.3049], ["Ga", 0.9926, 0.4938, 0.9988], ["Ga", 0.1671, 0.834, 1.0], ["Ga", 0.9946, 0.0032, 0.0002], ["Ga", 0.1702, 0.3365, 0.9996], ["Ga", 0.3294, 0.6613, 0.9997], ["Ga", 0.3329, 0.1637, 0.9994], ["Ga", 0.5025, 0.5015, 0.0008], ["Ga", 0.6625, 0.8257, 0.0012], ["Ga", 0.4983, 0.9987, 1.0], ["Ga", 0.6692, 0.3341, 0.9988], ["Ga", 0.8339, 0.6669, 0.0023], ["Ga", 0.8289, 0.1594, 0.0002], ["N", 0.1612, 0.6628, 0.0109], ["N", 0.3327, 0.9991, 0.0133], ["N", 0.1675, 0.1674, 0.0113], ["N", 0.3359, 0.5002, 0.0131], ["N", 0.4957, 0.8305, 0.0116], ["N", 0.5, 0.331, 0.0109], ["N", 0.6686, 0.6642, 0.0139], ["N", 0.8269, 0.9936, 0.0135], ["N", 0.6649, 0.1657, 0.0117], ["N", 0.8324, 0.4998, 0.0127], ["N", 0.0016, 0.8374, 0.0115], ["N", 0.9985, 0.3297, 0.0113], ["Ga", 0.1657, 0.6659, 0.0488], ["Ga", 0.3335, 0.0002, 0.0497], ["Ga", 0.1673, 0.1672, 0.0489], ["Ga", 0.3338, 0.5002, 0.0496], ["Ga", 0.4991, 0.8331, 0.0491], ["Ga", 0.5002, 0.3328, 0.0488], ["Ga", 0.6668, 0.6664, 0.0503], ["Ga", 0.8324, 0.9991, 0.0499], ["Ga", 0.6663, 0.1665, 0.049], ["Ga", 0.8332, 0.4995, 0.0496], ["Ga", 0.0008, 0.8346, 0.0492], ["Ga", 0.0, 0.333, 0.0489], ["N", 0.0, 0.5, 0.0617], ["N", 0.1667, 0.8333, 0.0617], ["N", 0.0, 0.0, 0.0617], ["N", 0.1667, 0.3333, 0.0617], ["N", 0.3333, 0.6667, 0.0617], ["N", 0.3333, 0.1667, 0.0617], ["N", 0.5, 0.5, 0.0617], ["N", 0.6667, 0.8333, 0.0617], ["N", 0.5, 0.0, 0.0617], ["N", 0.6667, 0.3333, 0.0617], ["N", 0.8333, 0.6667, 0.0617], ["N", 0.8333, 0.1667, 0.0617], ["Ga", 0.0, 0.5, 0.0989], ["Ga", 0.1667, 0.8333, 0.0989], ["Ga", 0.0, 0.0, 0.0989], ["Ga", 0.1667, 0.3333, 0.0989], ["Ga", 0.3333, 0.6667, 0.0989], ["Ga", 0.3333, 0.1667, 0.0989], ["Ga", 0.5, 0.5, 0.0989], ["Ga", 0.6667, 0.8333, 0.0989], ["Ga", 0.5, 0.0, 0.0989], ["Ga", 0.6667, 0.3333, 0.0989], ["Ga", 0.8333, 0.6667, 0.0989], ["Ga", 0.8333, 0.1667, 0.0989], ["N", 0.1667, 0.6667, 0.1111], ["N", 0.3333, 1.0, 0.1111], ["N", 0.1667, 0.1667, 0.1111], ["N", 0.3333, 0.5, 0.1111], ["N", 0.5, 0.8333, 0.1111], ["N", 0.5, 0.3333, 0.1111], ["N", 0.6667, 0.6667, 0.1111], ["N", 0.8333, 1.0, 0.1111], ["N", 0.6667, 0.1667, 0.1111], ["N", 0.8333, 0.5, 0.1111], ["N", 0.0, 0.8333, 0.1111], ["N", 1.0, 0.3333, 0.1111], ["Ga", 0.1667, 0.6667, 0.1484], ["Ga", 0.3333, 1.0, 0.1484], ["Ga", 0.1667, 0.1667, 0.1484], ["Ga", 0.3333, 0.5, 0.1484], ["Ga", 0.5, 0.8333, 0.1484], ["Ga", 0.5, 0.3333, 0.1484], ["Ga", 0.6667, 0.6667, 0.1484], ["Ga", 0.8333, 1.0, 0.1484], ["Ga", 0.6667, 0.1667, 0.1484], ["Ga", 0.8333, 0.5, 0.1484], ["Ga", 0.0, 0.8333, 0.1484], ["Ga", 1.0, 0.3333, 0.1484], ["N", 0.0, 0.5, 0.1606], ["N", 0.1667, 0.8333, 0.1606], ["N", 0.0, 0.0, 0.1606], ["N", 0.1667, 0.3333, 0.1606], ["N", 0.3333, 0.6667, 0.1606], ["N", 0.3333, 0.1667, 0.1606], ["N", 0.5, 0.5, 0.1606], ["N", 0.6667, 0.8333, 0.1606], ["N", 0.5, 0.0, 0.1606], ["N", 0.6667, 0.3333, 0.1606], ["N", 0.8333, 0.6667, 0.1606], ["N", 0.8333, 0.1667, 0.1606], ["Ga", 0.0, 0.5, 0.1979], ["Ga", 0.1667, 0.8333, 0.1979], ["Ga", 0.0, 0.0, 0.1979], ["Ga", 0.1667, 0.3333, 0.1979], ["Ga", 0.3333, 0.6667, 0.1979], ["Ga", 0.3333, 0.1667, 0.1979], ["Ga", 0.5, 0.5, 0.1979], ["Ga", 0.6667, 0.8333, 0.1979], ["Ga", 0.5, 0.0, 0.1979], ["Ga", 0.6667, 0.3333, 0.1979], ["Ga", 0.8333, 0.6667, 0.1979], ["Ga", 0.8333, 0.1667, 0.1979], ["N", 0.1667, 0.6667, 0.2101], ["N", 0.3333, 1.0, 0.2101], ["N", 0.1667, 0.1667, 0.2101], ["N", 0.3333, 0.5, 0.2101], ["N", 0.5, 0.8333, 0.2101], ["N", 0.5, 0.3333, 0.2101], ["N", 0.6667, 0.6667, 0.2101], ["N", 0.8333, 1.0, 0.2101], ["N", 0.6667, 0.1667, 0.2101], ["N", 0.8333, 0.5, 0.2101], ["N", 0.0, 0.8333, 0.2101], ["N", 1.0, 0.3333, 0.2101], ["H", 0.3333, 1.0, 0.2295], ["H", 0.1667, 0.1667, 0.2295], ["H", 0.3333, 0.5, 0.2295], ["H", 0.5, 0.8333, 0.2295], ["H", 0.6667, 0.6667, 0.2295], ["H", 0.6667, 0.1667, 0.2295], ["H", 0.8333, 0.5, 0.2295], ["H", 0.0, 0.8333, 0.2295], ["H", 1.0, 0.3333, 0.2295], ["O", 0.6665, 0.8132, 0.5727], ["Ba", 0.5627, 0.4022, 0.9237], ["Ba", 0.2281, 0.8917, 0.7221], ["B", 0.7237, 0.958, 0.6468], ["Ba", 0.2687, 0.28, 0.8566], ["O", 0.1724, 0.5565, 0.6261], ["O", 0.0795, 0.212, 0.7028], ["O", 0.4599, 0.0987, 0.6493], ["B", 0.6365, 0.8245, 0.8645], ["O", 0.1889, 0.4779, 0.8449], ["O", 0.1195, 0.3698, 0.9009], ["O", 0.5393, 0.7239, 0.7892], ["B", 0.1061, 0.9084, 0.8293], ["O", 0.9718, 0.0307, 0.9661], ["B", 0.0579, 0.5179, 0.6134], ["O", 0.0283, 0.609, 0.7271], ["O", 0.8689, 0.0057, 0.6508], ["Ba", 0.3096, 0.4025, 0.6134], ["Ba", 0.9642, 0.6628, 0.7762], ["O", 0.0892, 0.4923, 0.7844], ["O", 0.3481, 0.8186, 0.8532], ["O", 0.4534, 0.1706, 0.835], ["O", 0.9753, 0.7661, 0.9257], ["O", 0.6394, 0.7802, 0.9673], ["O", 0.8873, 0.9874, 0.6977], ["B", 0.4955, 0.2433, 0.6497], ["O", 0.6521, 0.9794, 0.6297], ["B", 0.3376, 0.8908, 0.5776], ["O", 0.2052, 0.367, 0.9652], ["O", 0.9204, 0.8007, 0.7401], ["O", 0.4649, 0.9858, 0.5674], ["B", 0.502, 0.3348, 0.5698], ["O", 0.6995, 0.3478, 0.9642], ["O", 0.3361, 0.1228, 0.9641], ["O", 0.2505, 0.4613, 0.6959], ["O", 0.1132, 0.156, 0.6058], ["O", 0.449, 0.0214, 0.7563], ["O", 0.6307, 0.3387, 0.5683], ["B", 0.996, 0.3727, 0.7768], ["B", 0.8262, 0.3992, 0.9514], ["O", 0.8457, 0.226, 0.5698], ["B", 0.3463, 0.8274, 0.8768], ["O", 0.0063, 0.6073, 0.6045], ["O", 0.7421, 0.688, 0.7995], ["B", 0.964, 0.9685, 0.8715], ["O", 0.3802, 0.2075, 0.5685], ["Ba", 0.1047, 0.5995, 0.9214], ["O", 0.0188, 0.0974, 0.8769], ["B", 0.4851, 0.1236, 0.6769], ["O", 0.2485, 0.321, 0.667], ["B", 0.6226, 0.749, 0.5963], ["Ba", 0.1173, 0.059, 0.9267], ["O", 0.4973, 0.4575, 0.5694], ["B", 0.3867, 0.7251, 0.5901], ["O", 0.8033, 0.1137, 0.9664], ["B", 0.0373, 0.0688, 0.6999], ["O", 0.531, 0.5252, 0.9663], ["O", 0.5196, 0.2673, 0.6762], ["Ba", 0.3941, 0.7911, 0.6515], ["B", 0.3321, 0.9939, 0.9639], ["O", 0.8403, 0.6748, 0.9664], ["O", 0.8701, 0.0529, 0.928], ["B", 0.9323, 0.4906, 0.7198], ["O", 0.6743, 0.8872, 0.6712], ["B", 0.5576, 0.2743, 0.8505], ["Ba", 0.8639, 0.219, 0.8927], ["B", 0.6414, 0.7079, 0.7944], ["O", 0.1704, 0.7791, 0.6735], ["B", 0.9286, 0.3515, 0.5805], ["O", 0.3396, 0.8306, 0.901], ["O", 0.4209, 0.5689, 0.6598], ["B", 0.2375, 0.3888, 0.9119], ["B", 0.0579, 0.759, 0.6637], ["O", 0.0148, 0.5121, 0.8705], ["B", 0.0933, 0.1632, 0.581], ["O", 0.1181, 0.0158, 0.7003], ["O", 0.0204, 0.0368, 0.5677], ["O", 0.1428, 0.2939, 0.5691], ["O", 0.4535, 0.987, 0.965], ["Ba", 0.309, 0.7007, 0.8081], ["B", 0.1032, 0.4958, 0.858], ["O", 0.7646, 0.6784, 0.7027], ["O", 0.6954, 0.3265, 0.8421], ["B", 0.3608, 0.9552, 0.7755], ["O", 0.3893, 0.0053, 0.8016], ["O", 0.2018, 0.8736, 0.9649], ["B", 0.1808, 0.3178, 0.6901], ["O", 0.1468, 0.0328, 0.8353], ["O", 0.9559, 0.4706, 0.9641], ["O", 0.5197, 0.3289, 0.6306], ["O", 0.628, 0.6619, 0.9292], ["O", 0.4802, 0.7036, 0.6038], ["O", 0.4784, 0.0381, 0.6944], ["B", 0.9563, 0.5901, 0.5803], ["B", 0.3214, 0.4674, 0.673], ["Ba", 0.6863, 0.1347, 0.7373], ["O", 0.8116, 0.4475, 0.8046], ["O", 0.3239, 0.6516, 0.569], ["O", 0.2391, 0.8311, 0.773], ["O", 0.6164, 0.2115, 0.8017], ["B", 0.276, 0.4968, 0.9544], ["O", 0.9624, 0.4784, 0.5666], ["B", 0.8436, 0.7435, 0.721], ["O", 0.3078, 0.6232, 0.9651], ["Ba", 0.5747, 0.8752, 0.9282], ["Ba", 0.6669, 0.5838, 0.6586], ["O", 0.9026, 0.2565, 0.7686], ["Ba", 0.7926, 0.6111, 0.8442], ["B", 0.8198, 0.9579, 0.6758], ["O", 0.912, 0.8395, 0.8698], ["O", 0.5275, 0.3297, 0.8703], ["O", 0.2988, 0.31, 0.9076], ["O", 0.2093, 0.8554, 0.569], ["B", 0.715, 0.3315, 0.8148], ["O", 0.9668, 0.3751, 0.6053], ["O", 0.9482, 0.7392, 0.6527], ["B", 0.9058, 0.724, 0.9458], ["O", 0.6646, 0.9294, 0.8785], ["O", 0.6068, 0.7195, 0.851], ["B", 0.4869, 0.127, 0.8123], ["O", 0.7011, 0.7302, 0.6134], ["Ba", 0.9695, 0.8834, 0.6092], ["B", 0.6032, 0.6552, 0.9544], ["O", 0.0544, 0.7805, 0.8235], ["Ba", 0.6183, 0.1556, 0.6046], ["O", 0.8268, 0.3923, 0.9256], ["O", 0.831, 0.3726, 0.7141], ["O", 0.9051, 0.6636, 0.5691], ["O", 0.3553, 0.8257, 0.5994], ["B", 0.8801, 0.0662, 0.9537], ["O", 0.3038, 0.5071, 0.9285]]}, "definitions": "The barrier for holes is the channel's valence edge less the insulator's, and that for electrons is the insulator's conduction edge less the channel's. By our own rule, the glass's valence edge passes over one filled level for every 20 anions, which in oxides usually puts it 0.2 to 0.7 eV under the highest, and with nitrogen can put it further. Its conduction edge passes over up to as many empty levels that are spread over fewer than ten atoms.", "run_times": ["r²SCAN and HSE06 on the channel's crystal (4 atoms): 11 s on 16 vCPUs (Intel Xeon).", "melt, quench and vibrations of the glass with PET-MAD, 6 runs (115 atoms): 1,109 to 2,921 s each on 4 vCPUs (AMD EPYC, Intel Xeon).", "r²SCAN relaxation of the glass in the DFT code, 6 runs (115 atoms): 642 to 1,102 s each on 16 vCPUs (AMD EPYC, Intel Xeon).", "levels of the glass in the DFT code, once with HSE06 and twice with dielectric-dependent PBE0, 6 runs (115 atoms): 275 to 688 s each on 16 vCPUs (AMD EPYC, Intel Xeon).", "melt and quench of the insulator on the channel with PET-MAD, 10 runs (299 atoms): 815 to 1,498 s each on 16 vCPUs (AMD EPYC, Intel Xeon).", "r²SCAN relaxation of the stack in the DFT code, 10 runs (389 atoms): 506 to 1,029 s each on 16 vCPUs (AMD EPYC, Intel Xeon)."]}